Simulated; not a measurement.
{"material": "FeSn", "family": "compounds of solder joints and wire bonds", "design": {"compound": "FeSn", "pad": "Fe", "solder": "Sn"}, "formula": "FeSn", "started_from": "a measured structure of the plain compound (Physica B and C (Netherland) 138, 55, 1986; Crystallography Open Database 1523159)", "space_group_of_that_start": "P6/mmm", "method": "r²SCAN, at 0 K, with the cell and atoms relaxed and without spin–orbit coupling", "check_against_measurements": {"summary": "For plain compounds the change of volume passed its check against diffraction, where differences between two missed by 1.6 percentage points (root mean square, 106 crystals), or 2.1 for those of Fe and Co (19). Differences in the heat missed calorimetry's by 11 kJ for each mole of atoms on 44 crystals, and by 9 on 8 of Fe and Co. Young's modulus was compared with measurements on 15, one of them calculated in another structure, while Fe₃Al, tried later, gave no value. The energy above rivals is unchecked.", "properties": {"change of volume": {"bar": "met", "least_change_taken_as_resolved": "2.2 percentage points"}, "heat of reaction": {"bar": "missed, with an error in a change of 11 kJ for each mole of atoms, against a bar of 8 and 27 for predicting no change", "least_change_taken_as_resolved": "11.1 kJ/mol of atoms"}, "Young's modulus": {"bar": "missed, with an error in a ratio of a factor of 1.33, against a bar of 1.22 and 1.58 for predicting no change", "least_change_taken_as_resolved": "34%"}}}, "warnings": "The compound is in the lowest of the ordered structures that were tried, which isn't always the one that is known, and it may form only when hot or under pressure. Most measured compounds of Cu, Ni, Fe and Co give out more heat than is calculated, so a positive heat needn't mean that one doesn't form. The rivals are the elements and a list of binary compounds, calculated in the same way, with no solid solutions or ternary compounds. Phonons aren't tested.", "volume_change_on_forming_from_the_solid_elements_percent": -6.7, "heat_of_formation_kJ_per_mole_of_atoms": 0.59, "energy_above_its_rivals_kJ_per_mole_of_atoms": 0.59, "rivals_lowest_mixture_by_shares_of_the_atoms": {"Fe": 0.5, "Sn": 0.5}, "largest_move_of_an_atom_on_relaxing_angstrom": 0.0, "largest_strain_of_the_cells_shape_percent": 0.3, "passes_the_test_of_stability": true, "test_of_stability": "On relaxing, no atom moves by over 0.6 Å and the cell's shape strains by at most 12%. The crystal also lies at most 5 kJ for each mole of atoms above its rivals, or, if the compound without additives already lies above its own rivals, at most 5 kJ more than that.", "volume_cubic_angstrom_per_atom": 18.347, "density_g_per_cm3": 7.899, "structure_before_relaxing": {"cell_angstrom": [[5.297, 0.0, 0.0], [-2.6485, 4.5873, 0.0], [0.0, 0.0, 4.481]], "symbols": ["Fe", "Fe", "Fe", "Sn", "Sn", "Sn"], "fractional_positions": [[0.5, 0.0, 0.0], [0.5, 0.5, 0.0], [0.0, 0.5, 0.0], [0.0, 0.0, 0.0], [0.33333, 0.66667, 0.5], [0.66667, 0.33333, 0.5]]}, "structure_after_relaxing": {"cell_angstrom": [[5.3081, -0.0, 0.0], [-2.654, 4.5969, -0.0], [-0.0, 0.0, 4.5113]], "symbols": ["Fe", "Fe", "Fe", "Sn", "Sn", "Sn"], "fractional_positions": [[0.5, -0.0, -0.0], [0.5, 0.5, 0.0], [0.0, 0.5, 0.0], [0.0, -0.0, 0.0], [0.33333, 0.66667, 0.5], [0.66667, 0.33333, 0.5]]}, "hill_moduli_GPa": {"young": 134.9, "bulk": 93.7, "shear": 53.5}, "elastic_constants_in_the_relaxed_structures_axes_GPa": [[183.9, 77.5, 34.8, 0.0, -0.0, -0.0], [77.5, 183.9, 34.8, 0.0, -0.0, -0.0], [34.8, 34.8, 184.6, 0.0, -0.0, -0.0], [0.0, 0.0, 0.0, 43.3, -0.0, 0.0], [-0.0, -0.0, -0.0, -0.0, 43.3, 0.0], [-0.0, -0.0, -0.0, 0.0, 0.0, 53.2]], "elasticity": "Voigt order xx, yy, zz, yz, xz, xy, with engineering shears, from stresses under strains of about 1% with the atoms relaxed. The moduli are Hill's means for random grains.", "moments_from_a_parallel_start_bohr_magnetons": [2.6, 2.6, 2.6, -0.09, -0.05, -0.05], "run_times": ["r²SCAN relaxation of the cell, 2 runs (6 atoms): 151 to 254 s each on 4 vCPUs (Intel Xeon).", "r²SCAN relaxation of the cell, 2 runs (6 atoms): 69 to 84 s each on 16 vCPUs (AMD EPYC).", "r²SCAN relaxation in a strained cell, 5 runs (6 atoms): 28 to 251 s each on 16 vCPUs (AMD EPYC, Intel Xeon)."]}